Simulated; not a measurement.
{"formula": "RbBeUS4", "space_group": "P2_1/m", "property": "relaxed structure and formation energy", "method": {"name": "r²SCAN", "program": "dft", "known_error": "On compounds of Pa to Cm in our tests, with or without rVV10, it missed over 50 measured formation enthalpies by 0.07 to 0.08 eV per atom and 147 volumes by 2.2% on average. Its competing phases and elements may have used any of our builds. Put on one zero, their energies agreed within 0.13 meV per atom in nine of ten, but about one magnetic run in fifty ended in another state."}, "notes": ["A learned potential took the relaxation's first steps, and DFT finished it. No distortion of lower symmetry was looked for, except any that an order of spins or orbitals brings, so the crystal may be unstable against one.", "The values with spin–orbit coupling rest on a further run, with no atom moved and the spins started along c. All the others leave it out. With Pa to Cm we haven't tested the coupling's effect on the formation energy against measurement, and it can differ much between functionals and between programs.", "The hull is built from a list of measured and predicted phases of these elements, in the same method. Most of those were relaxed by a learned potential and then loosely by DFT, which in a few left the potential's cell as it was.", "In our tests the cohesive energies of Th to Cm missed by up to 1 eV per atom.", "A label such as S1 counts that element's sites, in the structure's order.", "The formation energy is relative to bcc Rb, hcp Be, α-U and orthorhombic S₈.", "Our list of phases has no other structure of this formula, so none was compared.", "A partly filled 5f shell has several states in r²SCAN, and a calculation can end in one that is up to 0.1 eV per atom above the lowest, with another gap and another ranking of the magnetic orders.", "The moments on uranium are the spins alone, without the orbital moment, which opposes the spin and is usually as large or larger. The real moments on uranium, and their order, may be quite different, or they may vanish.", "Uranium has no stable isotope, so this crystal is radioactive.", "Its gap is called direct or indirect in the zone of the magnetic cell, which is twice as large as the crystal's primitive cell and folds its bands. r²SCAN puts the filled 5f levels of uranium too high and the empty ones too low, so the real gap may be much wider than r²SCAN's.", "Its two gaps alone don't show whether spin–orbit coupling has inverted the bands.", "r²SCAN can choose the wrong magnetic order, or give one to a crystal that really has none."], "values": {"formation_energy_eV_per_atom": -1.458, "energy_above_hull_meV_per_atom": 75, "cohesive_energy_eV_per_atom": 4.58, "band_gap_eV": 0.2, "gap_is_direct": true, "least_direct_gap_eV": 0.2, "density_g_per_cm3": 4.62, "volume_Å3_per_atom": 23.64, "magnetic_order": "antiferromagnetic", "kind_of_order_is_decided_in_this_method": true, "net_moment_μB_per_formula_unit": 0.0, "formation_energy_with_spin_orbit_eV_per_atom": -1.47, "band_gap_with_spin_orbit_eV": 0.21, "dimensions_of_bonding": 3, "is_polar": false, "nearest_neighbours_Å": {"Be–S": 2.08, "U–S": 2.57, "Rb–S": 3.26}, "neighbours": {"Rb": "9 S at 3.26 to 3.95 Å and 1 Be at 3.76 Å [2 more S at 4.61 Å]", "Be": "4 S (1 at 2.08, 1 at 2.09 and 2 at 2.10 Å) [BeS₄ tetrahedron, angles 100 to 114°]", "U": "8 S (6 at 2.57 to 2.76 and 2 at 3.37 Å) and 2 Be at 3.14 and 3.28 Å [1 more S at 3.96 Å]", "S1": "1 Be at 2.08 Å, 1 U at 2.57 Å and 4 Rb (2 at 3.41, 1 at 3.46 and 1 at 3.95 Å)", "S2": "1 Be at 2.09 Å, 3 U (1 at 2.59 and 2 at 3.37 Å) and 1 Rb at 3.26 Å", "S3": "1 Be at 2.10 Å, 2 U at 2.72 and 2.76 Å and 2 Rb at 3.46 and 3.56 Å"}, "lowest_mixture_of_other_formulas": [{"formula": "RbUS3", "space_group": "Pm-3m", "share_of_atoms": 0.714, "formation_energy_eV_per_atom": -1.658, "structure_is_from": "Alexandria"}, {"formula": "BeS", "space_group": "F-43m", "share_of_atoms": 0.286, "formation_energy_eV_per_atom": -1.222, "structure_is_from": "the Materials Project"}], "energy_above_that_mixture_meV_per_atom": 75}, "structure": {"cell": {"a": 6.161, "b": 6.333, "c": 8.993, "beta": 109.42}, "sites": [["Rb", "2e", 0.2472, 0.25, 0.4462], ["Be", "2e", 0.719, 0.25, 0.8395], ["U", "2e", 0.258, 0.25, 0.9458], ["S", "2e", 0.912, 0.25, 0.6881], ["S", "2e", 0.9382, 0.25, 0.0736], ["S", "4f", 0.4879, 0.503, 0.8049]], "relaxed_in": "r²SCAN", "before_relaxation": {"source": "a calculated one from the Alexandria database", "space_group": "P2_1/m", "cell": {"a": 6.131, "b": 6.37, "c": 9.101, "beta": 109.46}, "sites": [["Rb", "2e", 0.2405, 0.25, 0.4453], ["Be", "2e", 0.7217, 0.25, 0.8435], ["U", "2e", 0.2628, 0.25, 0.9474], ["S", "2e", 0.9112, 0.25, 0.6918], ["S", "2e", 0.9405, 0.25, 0.0741], ["S", "4f", 0.4875, 0.5033, 0.8073]]}}, "notes_on_the_results": {"notes": ["Through its 4 S, Be shares edges with 4 U. Through its 8 S, U shares edges with 4 Be and 4 U, and corners with 2 U. That count leaves out Rb."]}, "run_times": {"relaxation_and_ground_state": ["The learned potential PET-OMat, first guess at the structure, which DFT may not use (14 atoms): 12 s on 4 vCPUs (Intel Xeon).", "r²SCAN single point, 7 runs (14 atoms): from 18 s (36 k-points, light settings) to 38 s (36 k-points, spin-polarised, light settings) on 4 vCPUs (Intel Xeon), summing to 3.5 min.", "r²SCAN single point, 12 runs (spin-polarised): from 14 s (28 atoms, 20 k-points, light settings) to 57 s (28 atoms, 60 k-points) on 16 vCPUs (Intel Xeon), summing to 4.9 min.", "r²SCAN relaxation (14 atoms, 60 k-points, spin-polarised, 9 steps): 1.8 min on 16 vCPUs (Intel Xeon).", "r²SCAN single point with band energies, 3 runs (28 atoms, spin-polarised): from 15 s (24 k-points, bands at 11 k-points) to 1.7 min (60 k-points, bands at 148 k-points) on 16 vCPUs, summing to 3.1 min.", "r²SCAN+SOC single point with band energies, 2 runs (28 atoms, 24 k-points): 80 s (bands at 11 k-points) and 1.7 min (with a search for the band edges over many further k-points) on 16 vCPUs (Intel Xeon).", "Together these used 3.7 vCPU-hours."]}}